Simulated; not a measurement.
{"formula": "LuFe2O4", "space_group": "R-3m", "property": "relaxed structure and ground state", "method": {"name": "LDA", "program": "dft", "in_general": "The crystal is relaxed with density functional theory in a plane-wave PAW code, using LDA, the local density approximation, with spin. DFT starts from a learned potential's guess (PET-MAD or PET-OMat) where that lies near the starting structure, and from the starting structure too where the guess goes far. A few collinear magnetic orders are tried wherever a moment survives, and the relaxation keeps the starting symmetry unless such an order lowers it. All this is at 0 K, for perfectly ordered crystals, without zero-point energy, spin–orbit coupling, a Hubbard U or long-range dispersion forces.", "caveats": ["The ground state's runs didn't search the filling of the open d or f shell, so a state of lower energy, perhaps with a gap, may have been missed.", "Its PAW files were made for PBE, and in tests two programs' LDA formation energies typically differed by 0.01 eV per atom, and by 0.02 in oxides."]}, "values": {"volume_Å3_per_atom": 11.31, "density_g_per_cm3": 7.35, "formation_energy_eV_per_atom": -2.167, "band_gap_eV": 0.0, "magnetic_order": "antiferromagnetic", "net_spin_moment_μB_per_formula_unit": 0.0, "largest_atomic_spin_moment_μB": 3.15}, "structure": {"cell": {"a": 3.346, "c": 24.491}, "sites": [["Lu", "3a", 0, 0, 0], ["Fe", "6c", 0, 0, 0.2122], ["O", "6c", 0, 0, 0.1266], ["O", "6c", 0, 0, 0.291]], "relaxed_in": "LDA", "starting_structure": "a calculated one from the Materials Project", "before_relaxation": {"space_group": "R-3m", "cell": {"a": 3.471, "c": 25.368}, "sites": [["Lu", "3a", 0, 0, 0], ["Fe", "6c", 0, 0, 0.2143], ["O", "6c", 0, 0, 0.1284], ["O", "6c", 0, 0, 0.293]]}}, "notes_on_the_results": {"notes": ["Relaxed LuFe₂O₄: space group R-3m, 7 atoms in the primitive cell, 11.31 Å³ per atom, 7.35 g/cm³", "Neighbours: Lu has 6 O at 2.19 Å [LuO₆ octahedron, angles 81 to 99°]. Fe has 5 O (1 at 1.93, 3 at 1.94 and 1 at 2.09 Å) [FeO₅ trigonal bipyramid]. O1 has 4 Fe (3 at 1.94 and 1 at 2.09 Å). O2 has 1 Fe at 1.93 Å and 3 Lu at 2.19 Å. The shortest Fe–Fe distance is 2.95 Å, Lu–Lu 3.35 Å and Lu–Fe 3.54 Å.", "Formation energy: −2.167 eV per atom, from hcp Lu (space group P6_3/mmc), hcp Fe (space group P6_3/mmc; LDA puts this form 160 meV per atom lower than bcc Fe) and O₂ molecules.", "Magnetism: antiferromagnetic, with no net moment. Spins are opposed in 1/3 of the Fe–Fe pairs at 2.95 Å and in 2/3 at 3.35 Å. The spins form alternating (012) layers, 2.8 Å apart. The moments within atomic spheres, whose radii are about 0.4 of each atom's shortest bond and so grow with it, are Fe ±3.15, O1 ±0.12, O2 ±0.09 μB.", "This is the lowest state found from 29 collinear starts. On one structure close to the final one, rougher runs with fewer k-points give the states these energies in meV per Fe, by the share of Fe–Fe pairs that are opposed: this order (1/3 at 2.95 Å and 1/3 at 6.24 Å), −204; 1/3 at 2.95 Å and 2/3 at 6.24 Å, −203; 2/3 at 2.95 Å and 2/3 at 6.24 Å, −147; none at 2.95 Å and all at 6.24 Å, −1.5; parallel, 0; all at 2.95 Å and all at 6.24 Å, +23. With each relaxed and with the full k-points, this state lies 178 meV per Fe below parallel spins. The list leaves out further states, from +29 up.", "This order strains the crystal by up to 1.1% and shifts atoms by up to 0.10 Å, which is averaged out in the structure above. Before that averaging, Fe has 5 O at 1.92 to 2.10 Å.", "Band gap (LDA): none, as the valence and conduction bands overlap, by at least 0.17 eV. The density of states at the Fermi level, averaged over about 0.1 eV, is 0.23 per eV per atom."]}, "run_times": {"this_calculation": ["LDA single point, 35 runs: from 4 s (7 atoms, 121 k-points, spin-polarised) to 16 s (14 atoms, 196 k-points, spin-polarised, light settings) on 4 vCPUs, summing to 5.1 min.", "LDA single point, 7 runs (spin-polarised): from 8 s (28 atoms, 108 k-points, light settings) to 25 s (28 atoms, 324 k-points) on 16 vCPUs (AMD EPYC), summing to 89 s.", "LDA relaxation, 10 runs (spin-polarised): from 7 s (7 atoms, 578 k-points, 11 steps) to 29 s (28 atoms, 144 k-points, 2 steps) on 16 vCPUs, summing to 2.7 min.", "LDA relaxation, 2 runs (7 atoms, 578 k-points, spin-polarised, 2 steps): 6 to 13 s each on 4 vCPUs (AMD EPYC).", "LDA single point with band energies, 2 runs (14 atoms, 560 k-points, spin-polarised): 9 s (bands at 20 k-points) and 22 s (bands at 382 k-points) on 16 vCPUs (AMD EPYC).", "Together these used 98 vCPU-minutes."]}}